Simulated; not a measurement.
{"formula": "Sc3Zr", "space_group": "Pmm2", "property": "plasma frequency and Fermi velocity", "method": {"name": "r²SCAN", "program": "The DFT code and BoltzTraP2 26.3.1", "known_error": "In our tests on 28 metals, its plasma frequencies missed the measured ones by 13% in the median and were mostly too high, most of all in the magnets Fe and FeSn, at 1.7 and 2.6 times the measured."}, "notes": ["BoltzTraP2 interpolated the bands from 455 irreducible k-points. The sums over the Fermi surface are at 300 K, without spin–orbit coupling. The plasma frequency is Drude's, unscreened. All electrons are taken to have one mean free path λ, which isn't calculated. Correlations that make electrons heavier are left out.", "These are the figures of the magnetic order that is given, and can change much with that order.", "The remaining notes are on the crystal's structure and ground state.", "r²SCAN can give a metal moments that are too large, or that the real one lacks, and can choose the wrong order."], "values": {"plasma_frequency_eV": 2.33, "rms_fermi_velocity_1e5_m_per_s": 2.1, "resistivity_times_mean_free_path_1e-16_ohm_m2": 20.1, "lowest_plasma_frequency_eV": 1.57, "highest_plasma_frequency_eV": 2.67, "resistivity_times_mean_free_path_along_best_axis_1e-16_ohm_m2": 15.0, "resistivity_times_mean_free_path_along_worst_axis_1e-16_ohm_m2": 45.1}, "structure": {"cell": {"a": 3.277, "b": 5.188, "c": 5.724}, "sites": [["Sc", "1a", 0, 0, 0], ["Sc", "1b", 0, 0.5, 0.3331], ["Sc", "1c", 0.5, 0, 0.509], ["Zr", "1d", 0.5, 0.5, 0.8383]], "relaxed_in": "r²SCAN", "starting_structure": "a calculated one from the Alexandria database"}, "ground_state": {"method": "r²SCAN", "program": "dft", "energy_above_hull_meV_per_atom": 26, "magnetic_order": "antiferromagnetic"}, "notes_on_the_results": {"notes": ["The plasma frequency is 2.67 eV along b, 2.58 along a and 1.57 along c, with a root mean square of 2.33. On their own k-mesh, these sums have 1.14 states per eV and atom at the Fermi level.", "The resistivity times λ is 15.0 × 10⁻¹⁶ Ω m² along b, 16.5 along a and 45.1 along c, with a harmonic mean of 20.1."]}, "run_times": {"this_property": ["r²SCAN single point with band energies, 5 runs (8 atoms, 1,056 k-points, spin-polarised): from 84 s (bands at 73 k-points) to 2.3 min (bands at 320 k-points) on 16 vCPUs (Intel Xeon), summing to 9.2 min.", "BoltzTraP2, band interpolation and Boltzmann transport, 3 runs (8 atoms, 18 bands): from 5 s (73 irreducible k-points) to 6 s (455 irreducible k-points) on 4 vCPUs (Intel Xeon), summing to 16 s.", "Together these used 2.5 vCPU-hours."]}}